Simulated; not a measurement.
{"formula": "LaMgAuZn2", "space_group": "Imm2", "property": "Mössbauer parameters", "of": {"nucleus": "197Au"}, "method": {"name": "r²SCAN", "program": "dft", "known_error": "Those of linear gold(I) were 11 to 38% too small, and those of square-planar gold(III) up to 1.9 mm/s off, most of all where the measured one is near zero."}, "notes": ["Spin–orbit coupling is left out, which can move the gradients at and beside Au. In our tests it moved some heavy elements' by next to nothing, and Bi's in Bi₂Se₃ by over half.", "The line was fitted to shifts from −1.47 to +2.45 mm/s, so one outside that range may be further off."], "structure": {"cell": {"a": 4.134, "b": 4.24, "c": 12.175}, "sites": [["La", "2a", 0, 0, 0], ["Mg", "2b", 0, 0.5, 0.2496], ["Au", "2a", 0, 0, 0.6058], ["Zn", "2a", 0, 0, 0.388], ["Zn", "2b", 0, 0.5, 0.7537]], "relaxed_in": "r²SCAN", "starting_structure": "a calculated one from the Alexandria database"}, "values": {"sites": {"Au": {"isomer_shift_mm_per_s": null, "quadrupole_splitting_mm_per_s": -1.98, "Vzz_1e21_V_per_m2": -17.9, "asymmetry": 0.51, "Vzz_axis": "along c (towards a neighbouring Zn)"}}}, "ground_state": {"method": "r²SCAN", "program": "dft", "energy_above_hull_meV_per_atom": 46, "magnetic_order": "none"}, "notes_on_the_results": {"notes": ["The parameters are for atoms at rest. Velocities are for the γ ray of 77.3 keV. The splitting has the sign of eQVzz, for the ground level's tabulated quadrupole moment Q of +547 mb (Stone, IAEA, INDC(NDS)-0833, 2021).", "At Au the isomer shift comes out as +5.88 mm/s.", "By Löwdin's projections in the DFT code, Au's d orbitals hold 9.69 electrons, and dxy + dx²−y² − (dxz + dyz)/2 − dz² is −0.01, with z along the axis of Vzz. These counts move charge from anions to cations, so they compare only between sites with like neighbours, and to about 0.03 electron. A positive imbalance makes Vzz more positive, but uneven p orbitals, which aren't counted, often outweigh it.", "The isomer shift is against a source in Pt, from the density at the nucleus by a straight line that is fitted to the measured shifts of 12 sites. It misses those by nearly a fifth of their range, so the shift isn't given as a value."]}, "run_times": {"this_property": ["r²SCAN single point with electric field gradients (5 atoms, 3,840 k-points): 77 s on 4 vCPUs (Intel Xeon).", "r²SCAN single point with electric field gradients on a coarser k-mesh as a check (5 atoms, 1,920 k-points): 69 s on 4 vCPUs (Intel Xeon).", "r²SCAN single point (5 atoms, 768 k-points): 28 s on 4 vCPUs (AMD EPYC).", "Together these used 12 vCPU-minutes."]}}